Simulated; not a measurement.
{"formula": "V2Co3Rh3", "space_group": "Pmmm", "property": "optical response and colour of a metal", "method": {"name": "r²SCAN", "program": "dft", "known_error": "In our tests on 21 metals, its reflectance near 633 nm missed the measured one by 4 percentage points in the median, but by 19 to 28 in copper, TiN and AuAl₂, and in an earlier test by 38 in VN."}, "notes": ["The spectrum is that of independent particles, without local fields or spin–orbit coupling. The free electrons' damping isn't calculated, but taken as 0.1 eV. The transitions between bands are smeared by 0.1 eV, and their lifetimes, which would smooth peaks and dips, are left out.", "A reflectance is a flat surface's at normal incidence, and the colour is that of its mirror reflection in daylight. They and ε are means over polarisations. The film is free-standing and has that mean ε, and the sunlight is AM1.5G. The sphere is far smaller than the wavelength, and a value for a range is a mean over photon energy.", "These are the figures of the magnetic order that is given, and can change much with that order. The plasma energy and colour can be far off if the moments are false.", "The lowest plasmon is taken as the first energy at which ε₁ rises through zero with an ε₂ under 2, or under 5 if that zero is sharp. The strongest peak of energy loss can lie far higher. Over 8 eV ε₁ often grazes zero, so the plasmon can be many eV wide, and another zero could have counted. Its energy hasn't been tested against measurement.", "The remaining notes are on the crystal's structure and ground state.", "r²SCAN puts the magnetic metals Cr, Fe and Co too low in energy beside many of their compounds, so one that has been made can seem unstable, most of all where that element is among its competing phases.", "r²SCAN can give a metal moments that are too large, or that the real one lacks, and can choose the wrong order."], "structure": {"cell": {"a": 3.598, "b": 3.683, "c": 7.537}, "sites": [["V", "2q", 0, 0, 0.2453], ["Co", "1b", 0.5, 0, 0], ["Co", "1e", 0, 0.5, 0], ["Co", "1g", 0, 0.5, 0.5], ["Rh", "1d", 0.5, 0, 0.5], ["Rh", "2t", 0.5, 0.5, 0.2415]], "relaxed_in": "r²SCAN", "starting_structure": "a calculated one from the Alexandria database"}, "values": {"unscreened_plasma_energy_of_free_electrons_eV": 4.08, "least_unscreened_plasma_energy_over_polarisations_eV": 3.82, "polarisation_of_plasmon_and_onset": "along b", "lowest_plasmon_eV": 10.71, "interband_onset_eV": null, "reflectance_percent": {"450 nm": 68, "550 nm": 68, "633 nm": 68, "650 nm": 68}, "permittivity_at_633_nm": {"ε1": -3.4, "ε2": 47}, "interband_ε2": {"0.5 eV": 66, "0.75 eV": 53, "1 eV": 49, "1.25 eV": 48, "1.5 eV": 52, "2 eV": 46, "3 eV": 23, "5 eV": 7.1}, "plasmonic_quality_−ε1/ε2_at_633_nm": 0.07, "colour_CIELAB": {"L*": 86, "a*": -1, "b*": 0, "C*": 1}, "sunlight_absorbed_by_an_opaque_piece_percent": 33, "daylight_through_a_10_nm_film_percent": 8, "width_of_hyperbolic_range_eV": 0.0, "absorption_of_a_small_sphere_in_water_um2_per_um3": {"400 to 700 nm": 7.6, "700 to 1350 nm": 2.5}, "mean_interband_ε2_from_800_to_2500_nm": 52}, "ground_state": {"method": "r²SCAN", "program": "dft", "energy_above_hull_meV_per_atom": 38, "magnetic_order": "ferrimagnetic"}, "notes_on_the_results": {"notes": ["The free electrons' plasma energy is 4.08 eV (4.0 along a, 4.3 along b and 3.8 along c). The plasmon is given for light polarised along b, where the crystal conducts best. That polarisation's ε₁ first rises through zero at 0.71 eV, but with an ε₂ of 63 that is too damped to count as a plasmon. The lowest zero that is sharp, or has little loss, is the plasmon at 10.71 eV.", "For light polarised along b, the ε₂ of the transitions between bands is already over 1 at 0.3 eV, the lowest energy that is looked at, so no onset is given. A clear window, in which it stays under 1 just above the plasmon, is looked for only where the plasmon lies under 5 eV.", "The absorption of a small sphere of it in water has no strong, clear peak between 0.5 and 5 eV, but rises to 65 μm² per μm³ by 5 eV. The sphere's plasmon needs ε₁ near −3.5 and a small ε₂.", "From 1.76 eV to 1.90 eV, ε₁ is negative for one polarisation and positive for another, and that is the widest of several such stretches. But to count as hyperbolic it has to be larger in size than ε₂ in both, and no such range is 0.05 eV wide. Within that stretch it comes nearest at 1.82 eV, where ε is 3.1 + 57i along a, −3.3 + 53i along b and 0.42 + 47i along c."]}, "run_times": {"this_property": ["r²SCAN single point with independent-particle optics (8 atoms, 900 k-points, 450-point k-mesh for the optics, 139 bands, k·p interpolation between the k-points, spin-polarised): 80 s on 16 vCPUs (AMD EPYC)."]}}